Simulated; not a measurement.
{"formula": "Y5Cu2Au", "space_group": "I4/mcm", "property": "orbital make-up of the electronic states", "method": {"name": "r²SCAN, with Löwdin's projections of the states", "program": "our DFT code", "known_error": "In our tests on 61 crystals, our DFT code and VASP agreed within 0.05 eV on a centre and 1 point on a share nine times in ten, but another choice of orbitals often changes a share by 10 to 60% of itself, and typically moves a centre by 0.1 eV, or by 0.3 for an early metal's d and 0.7 for a metal's p."}, "notes": ["Our DFT code projects the states on free atoms' orbitals, made orthogonal by Löwdin's method, and our own script averages over energy, so counts and shares are approximate.", "A shell's centre is the mean energy of the middle 80% of its filled states, over all its element's atoms, and its marks are the means around their 10% and 90% points. Its count includes its share of the bonds, so a formally empty shell has one too.", "Energies are from the Fermi level, and states are counted down to −12 eV, or −17 for Y 4d. A shell may have gaps between its marks, so its centre is a mean and needn't be a level. Weight in a distant band can pull a mark far out, and the centre too.", "Densities of states are of both spins, and are converged to about 5%, except beside narrow peaks and in dips. Those at the Fermi level are averaged over about 0.1 eV, so beside a steep edge they take in its tail.", "The rest of the states lies in shells that aren't named, such as most elements' outer s, or in no orbital, as between the atoms. Most metals' empty p shells aren't projected on, so their neighbours' counts and shares take in part of that weight.", "The d shell of Y is wide enough to take in part of the neighbours' states, so its weight in the filled states and at the Fermi level can be too high.", "These states are calculated without spin–orbit coupling, which would split Au 5d."], "caution": "The crystal's structure or ground state is in some doubt; see the notes after the results.", "structure": {"cell": {"a": 7.157, "c": 15.392}, "sites": [["Y", "4c", 0, 0, 0], ["Y", "16l", 0.1711, 0.6711, 0.1482], ["Cu", "8h", 0.3796, 0.8796, 0], ["Au", "4a", 0, 0, 0.25]], "relaxed_in": "r²SCAN", "starting_structure": "a calculated one from the Alexandria database"}, "values": {"filled_shells": {"Y 4d": {"electrons_per_atom": 2.1, "centre_eV": -1.52, "lower_mark_eV": -4.4, "upper_mark_eV": -0.2}, "Cu 3d": {"electrons_per_atom": 9.7, "centre_eV": -3.25, "lower_mark_eV": -3.7, "upper_mark_eV": -2.7}, "Au 5d": {"electrons_per_atom": 9.5, "centre_eV": -5.14, "lower_mark_eV": -5.3, "upper_mark_eV": -5.0}}, "states_at_the_fermi_level_per_eV_per_atom": 1.05, "mean_states_per_eV_per_atom_in_ranges_from_the_fermi_level": {"−1.5 to 0 eV": 0.74, "−0.3 to 0 eV": 0.97, "0 to 0.3 eV": 0.96, "0 to 1.5 eV": 1.12}, "shares_at_the_fermi_level_percent": {"Y 4d": 76, "Cu 3d": 3, "Au 5d": 1, "the rest": 20}, "states_at_the_fermi_level_per_eV_per_atom_of_its_element": {"Y 4d": 1.27, "Cu 3d": 0.12, "Au 5d": 0.079}}, "ground_state": {"method": "r²SCAN", "program": "our DFT code", "energy_above_hull_meV_per_atom": 48, "magnetic_order": "ferromagnetic", "kind_of_order_is_decided_in_this_method": false}, "notes_on_the_results": {"notes": ["Within 1.5 eV of the Fermi level the density of states, per eV and atom and averaged over about 0.1 eV, is highest (1.41) at +0.95 eV. Within 1.5 eV of the Fermi level it is lowest (0.49) at −1.20 eV.", "The remaining notes are on the crystal's structure and ground state.", "The magnetic order is undecided, since the lowest states are too close to rank with confidence. DFT often gives a metal weak moments that the real one lacks, so this one's may not be real."]}, "run_times": {"this_property": ["Our DFT code, r²SCAN single point with density of states (16 atoms, 6×6×6 k-mesh, 10×10×10 k-mesh for the density of states, spin-polarised): 98 s on 16 vCPUs (AMD EPYC)."]}}